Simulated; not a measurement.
{"formula": "V2CrRh", "space_group": "P4/mmm", "property": "Bader charges", "method": {"name": "r²SCAN, with Bader's analysis of the density", "program": "our DFT code", "known_error": "In our tests on over 100 crystals, our DFT code's and VASP's mean charges of an element differed by 0.01 e in the median, and by about 0.3 e at most, in perchlorates, where our DFT code's match a calculation with all the electrons."}, "notes": ["A Bader charge is not an oxidation state: in a salt it's usually smaller, and in an alloy it also counts how the atoms share the space.", "Our own script averages the atoms' charges, and gives any maximum of the density on a bond between two like atoms of a non-metal or metalloid to those atoms.", "Electrons between the atoms, as in an electride, count as an atom's unless the density has a maximum there.", "The remaining notes are on the crystal's structure and ground state.", "r²SCAN puts the magnetic metals Cr, Fe and Co too low in energy beside many of their compounds, so one that has been made can seem unstable, most of all where that element is among its competing phases.", "r²SCAN can give a metal moments that are too large, or that the real one lacks, and can choose the wrong order."], "caution": "The crystal's structure or ground state is in some doubt; see the notes after the results.", "values": {"mean_charges_e": {"V": 0.77, "Cr": -0.32, "Rh": -1.22}, "mean_basin_volumes_Å3": {"V": 10.6, "Cr": 13.3, "Rh": 18.2}}, "structure": {"cell": {"a": 2.954, "c": 6.023}, "sites": [["V", "2g", 0, 0, 0.2362], ["Cr", "1c", 0.5, 0.5, 0], ["Rh", "1d", 0.5, 0.5, 0.5]], "relaxed_in": "r²SCAN", "starting_structure": "a calculated one from the Alexandria database"}, "ground_state": {"method": "r²SCAN", "program": "our DFT code", "energy_above_hull_meV_per_atom": 51, "magnetic_order": "ferrimagnetic"}, "notes_on_the_results": {"notes": ["The remaining notes are on the crystal's structure and ground state.", "Against the structure on which the magnetic orders were first compared, the lowest one's relaxation strains the crystal by up to 1.2% and shifts atoms by up to 0.05 Å."]}, "run_times": {"this_property": ["Our DFT code, r²SCAN single point with Bader charges (4 atoms, 3,872 k-points, spin-polarised): 83 s on 4 vCPUs (AMD EPYC)."]}}